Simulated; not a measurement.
{"formula": "Sc5Mo", "space_group": "Cm", "property": "altermagnetism and spin splitting", "method": {"name": "r²SCAN", "program": "dft", "known_error": "Its classing of a given order agreed with a second analysis for all 137 antiferromagnets in our tests, so it is as sure as the calculated order and structure."}, "caution": "The crystal's structure or ground state is in some doubt; see the notes after the results.", "structure": {"cell": {"a": 11.313, "b": 3.55, "c": 7.202, "beta": 108.33}, "sites": [["Sc", "2a", 0, 0, 0], ["Sc", "2a", -0.0051, 0, 0.579], ["Sc", "2a", 0.2809, 0, 0.7263], ["Sc", "2a", 0.3288, 0, 0.1768], ["Sc", "2a", 0.6549, 0, 0.3423], ["Mo", "2a", 0.6598, 0, 0.924]], "relaxed_in": "r²SCAN", "starting_structure": "a calculated one from the Alexandria database"}, "values": {"is_altermagnet": false, "largest_spin_moment_within_a_sphere_μB": 0.23}, "ground_state": {"method": "r²SCAN", "program": "dft", "energy_above_hull_meV_per_atom": 116, "magnetic_order": "antiferromagnetic", "kind_of_order_is_decided_in_this_method": false}, "notes_on_the_results": {"notes": ["In the calculated order, spins are parallel out to 3.12 Å, and opposed in all of the Sc4–Sc5 pairs at 3.15 Å and in none of the Sc3–Sc5 pairs at 3.22 Å. An element's sites are numbered as they come in the structure. The real crystal's pattern can be another.", "It isn't an altermagnet, since a translation takes one spin's atoms to the other's, which makes the two spins' bands the same at every k-point. None of the orders that were searched is one.", "The remaining notes are on the crystal's structure and ground state.", "The magnetic order is undecided, since the lowest states are too close to rank with confidence. DFT often gives a metal weak moments that the real one lacks, so this one's may not be real."]}}